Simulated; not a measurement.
{"material": "amorphous SiO₂/largely crystalline HfO₂ with an oxide layer of Tm, at 3.6×10¹⁴ cations/cm²", "family": "thinner and thicker dipole layers between amorphous silica and largely crystalline hafnia", "design": {"dopant": "Tm", "codopant": null, "share": 50, "cations": 4}, "added_cations_1e14_per_cm2": {"Tm": 3.63}, "method": "Learned potentials made this structure. NEP89 quenched the two films, and PET-MAD relaxed them, and then, with every mass set to 25 u, melted the middle of the stack at 5000 K, held it at 3200 K for 4.5 ps, cooled it to 1400 K in 9 ps and then to 100 K, and relaxed it. r²SCAN in our DFT code at 500 eV (PAW, Γ point, dipole correction) then relaxed it for up to 12 steps, towards 0.12 eV/Å. Atoms tagged 0 stayed where the potentials put them, and those tagged 2 moved as one body. The undoped stacks' and crystalline oxides' values were calculated beforehand in our DFT code, with the same PAW files. A threshold shift is the vacuum step of a blank, which is the same stack with a layer of HfO₂, less this stack's. The learned potential is poor for open 4f shells, so it melted Lu in place of Tm, and only the DFT relaxation tells the two apart. There Tm is trivalent, with its 4f electrons held in the core, so their levels are left out of the gap. The blank's layer has as many cations as this one. What HSE06 adds to the blank is taken from a blank with eight. No cell was tested for whether bonds still join the silica to the hafnia.", "check_against_measurements": "At this dose the method failed its check. With La, Al and Y, mean shifts from the blank were 0.165 V off, where predicting no shift gives 0.166, though the three came out in the measured order. From the stack with no layer, which wasn't the check's zero, they were 0.05 V off. The measured values were interpolated or scaled from other doses, and the other elements and quantities are unchecked at this one. No measured shift was compared for Tm.", "limits": "There is no silicon channel, gate metal or fixed charge, and the layer was put at the interface by hand. The potentials have no explicit long-range electrostatics. PET-MAD's energies favour large dipoles more than r²SCAN's do, so it probably exaggerates differences between layers. The slab's free faces can set its gap. The melt's height is fixed by an assumed volume for each oxide, which the added thickness mostly repeats.", "note": "This is one small glass. Its step scatters from glass to glass by 0.6 to 1.2 V, depending on the layer, so only the mean of many is a prediction. A state's shares are as our DFT code divides it among the atoms, and another division would give other shares.", "caution": "Some of these results are doubtful; see the notes after them.", "zero_of_the_shifts": "The blank only adds HfO₂ to HfO₂, which should shift nothing, yet its vacuum step lies 0.21 ± 0.05 V from that of the stack with no layer, for an unknown cause. So the zero of these shifts is unsure by about that much, and those from the blank were mostly more negative than the measured ones. This layer's mean shift is negative from the blank and positive from the stack with no layer, so the calculation doesn't show which way it moves a threshold.", "threshold_shift_of_all_cells_V": {"mean": -0.012, "standard_error": 0.068, "cells": 128, "mean_from_the_stack_with_no_layer": 0.201}, "r2SCAN": {"vacuum_step_hafnia_less_silica_eV": -2.113, "slab_gap_eV": 3.943, "highest_filled_state_shares": {"O": 0.96, "Si": 0.02, "Hf": 0.01, "Tm": 0.02}, "lowest_empty_state_shares": {"O": 0.39, "Si": 0.0, "Hf": 0.6, "Tm": 0.0}, "threshold_shift_V": 0.515, "largest_force_left_eV_per_angstrom": 0.238, "dopants": {"Tm": {"effective_coordination_number": 5.01, "oxygen_bond_angstrom": 2.232, "share_of_its_oxygens_on_Si": 0.39, "share_of_its_oxygens_on_Hf": 0.83}}, "Si_O_Si_bridges": 42, "oxygens_on_one_Si": 12, "O_O_bonds": 0}, "structure_from_the_learned_potentials": {"cell_angstrom": [10.5, 10.5, 28.0], "elements": "O O Si O O Si O Si Si O O O Si O O O O O O O O O O Si O O O O O Si Si O Si Si O O O O Si O O O O Si Si O Si Si Si O O Si Si O Si O O O Si O O O Si O Si O O Si O O O Si O O Hf O O O Hf O Hf O O O O O O Hf O O Hf O O O O O Hf O Hf O Hf O Hf O Hf Hf O Hf Hf Hf O Hf O O Hf O O Hf O Hf O Hf O O O O O O O O Hf Hf O Hf O O O O Hf O Hf O O O Tm Tm O O O O Tm Tm O O", "tags": "1011100100000111101111000110011001011110001000101000001011010010000110101212212112111221121111211222112222122221212121221122122111121112222112121111111111", "positions_angstrom": [[6.675, 6.932, 11.217], [4.267, 9.809, 8.829], [2.033, 2.69, 10.594], [1.391, 2.062, 13.802], [0.641, 2.022, 11.261], [1.011, 0.326, 6.782], [6.202, 9.382, 6.909], [6.613, 10.434, 11.812], [4.406, 6.244, 7.251], [1.91, 1.123, 5.68], [3.037, 5.492, 7.641], [6.726, 3.792, 5.221], [10.164, 8.204, 6.669], [1.179, 6.617, 10.089], [9.275, 1.925, 13.318], [2.805, 3.3, 11.856], [8.361, 3.575, 11.518], [7.624, 4.59, 7.639], [2.496, 9.68, 10.627], [7.048, 0.248, 13.351], [1.991, 5.642, 12.583], [2.902, 1.51, 9.864], [8.337, 10.475, 7.899], [10.288, 6.881, 9.211], [7.386, 8.302, 8.948], [1.818, 3.8, 9.388], [7.649, 9.317, 11.28], [5.408, 3.419, 7.503], [9.9, 5.67, 8.205], [3.48, 9.253, 11.824], [7.92, 1.357, 14.137], [10.489, 1.35, 7.487], [3.357, 1.663, 6.207], [1.786, 6.863, 11.589], [8.288, 2.269, 6.568], [3.663, 7.835, 15.918], [2.725, 9.516, 13.235], [5.043, 9.769, 11.797], [7.714, 7.891, 10.472], [9.252, 4.658, 5.717], [2.946, 2.609, 7.488], [0.332, 9.541, 6.056], [3.408, 7.564, 11.634], [2.288, 4.052, 7.817], [7.985, 3.82, 6.249], [8.599, 2.178, 9.203], [7.62, 2.669, 10.444], [4.647, 9.438, 7.288], [2.864, 0.013, 9.291], [0.233, 6.815, 6.034], [1.908, 10.267, 8.006], [6.268, 4.406, 8.492], [8.918, 1.454, 7.806], [4.84, 5.424, 5.885], [0.311, 1.468, 12.788], [10.433, 8.205, 8.283], [6.009, 8.434, 16.668], [6.436, 3.669, 9.883], [7.622, 9.087, 7.563], [9.158, 7.142, 10.356], [4.16, 0.255, 6.435], [5.475, 5.844, 8.459], [1.098, 9.1, 13.388], [4.175, 7.852, 7.041], [10.364, 5.351, 6.673], [8.543, 8.26, 6.51], [1.026, 4.237, 6.815], [4.863, 8.857, 15.523], [7.028, 2.738, 14.189], [4.233, 2.712, 5.291], [6.803, 1.32, 10.986], [5.255, 3.833, 5.906], [6.187, 5.575, 14.024], [6.684, 0.712, 22.718], [6.795, 2.531, 18.645], [6.688, 4.212, 22.728], [1.433, 0.71, 22.719], [0.227, 0.702, 19.126], [2.729, 9.453, 22.35], [0.846, 7.986, 12.239], [1.409, 6.11, 18.651], [9.454, 2.46, 20.959], [8.727, 7.518, 14.855], [2.844, 2.675, 17.242], [5.624, 8.215, 14.219], [9.126, 7.712, 22.771], [6.732, 5.959, 20.767], [6.97, 5.677, 18.637], [5.64, 4.186, 19.198], [6.729, 9.462, 20.761], [1.542, 9.455, 18.708], [8.656, 9.205, 17.335], [2.789, 7.887, 18.639], [5.69, 7.479, 19.055], [6.734, 2.468, 20.765], [8.15, 6.684, 17.38], [4.238, 6.948, 17.596], [1.481, 5.956, 20.767], [2.731, 2.456, 22.353], [6.685, 7.713, 22.72], [9.507, 0.573, 17.243], [5.745, 2.563, 16.862], [7.981, 9.459, 22.345], [4.201, 9.455, 20.959], [0.067, 0.71, 21.245], [7.982, 2.458, 22.349], [5.45, 0.769, 18.894], [7.982, 5.959, 22.352], [2.73, 5.954, 22.354], [0.066, 7.709, 21.246], [3.874, 7.706, 22.777], [5.768, 3.968, 15.302], [3.879, 4.204, 22.779], [0.708, 8.544, 14.81], [5.315, 7.706, 21.249], [0.573, 9.721, 17.004], [4.204, 5.956, 20.966], [2.128, 3.916, 13.659], [1.433, 7.706, 22.722], [0.07, 4.209, 21.249], [0.119, 4.343, 14.461], [4.162, 1.231, 17.291], [9.126, 0.706, 22.77], [9.453, 9.46, 20.954], [8.116, 4.018, 18.272], [3.874, 0.701, 22.772], [1.484, 2.466, 20.766], [10.478, 2.41, 17.105], [0.566, 4.25, 19.026], [3.918, 3.946, 14.623], [7.096, 6.802, 15.543], [5.32, 4.208, 21.253], [0.369, 6.239, 16.909], [1.4, 2.385, 18.536], [3.077, 5.435, 17.904], [4.206, 2.459, 20.966], [1.48, 9.457, 20.763], [9.129, 4.207, 22.773], [5.315, 0.706, 21.247], [4.474, 10.401, 15.818], [9.986, 7.984, 16.314], [1.437, 4.209, 22.727], [2.759, 0.544, 18.576], [9.454, 5.959, 20.963], [6.902, 9.441, 18.476], [9.75, 4.417, 16.586], [8.44, 0.901, 15.572], [7.956, 4.779, 15.492], [0.253, 7.79, 19.149], [0.223, 10.369, 12.888], [5.277, 6.836, 12.638], [8.719, 4.174, 13.476], [5.752, 5.592, 16.85], [8.008, 0.934, 18.514]]}, "structure_after_r2SCAN": {"cell_angstrom": [10.5, 10.5, 28.0], "elements": "O O Si O O Si O Si Si O O O Si O O O O O O O O O O Si O O O O O Si Si O Si Si O O O O Si O O O O Si Si O Si Si Si O O Si Si O Si O O O Si O O O Si O Si O O Si O O O Si O O Hf O O O Hf O Hf O O O O O O Hf O O Hf O O O O O Hf O Hf O Hf O Hf O Hf Hf O Hf Hf Hf O Hf O O Hf O O Hf O Hf O Hf O O O O O O O O Hf Hf O Hf O O O O Hf O Hf O O O Tm Tm O O O O Tm Tm O O", "tags": "1011100100000111101111000110011001011110001000101000001011010010000110101212212112111221121111211222112222122221212121221122122111121112222112121111111111", "positions_angstrom": [[6.56, 6.839, 11.094], [4.267, 9.809, 8.829], [2.154, 2.684, 10.488], [1.694, 2.154, 13.69], [0.866, 1.925, 11.199], [1.011, 0.326, 6.782], [6.202, 9.382, 6.909], [6.786, 10.429, 11.82], [4.406, 6.244, 7.251], [1.91, 1.123, 5.68], [3.037, 5.492, 7.641], [6.726, 3.792, 5.221], [10.164, 8.204, 6.669], [1.247, 6.585, 9.957], [9.537, 1.936, 13.118], [2.96, 3.381, 11.682], [8.511, 3.668, 11.358], [7.624, 4.59, 7.639], [2.579, 9.881, 10.693], [7.334, 0.229, 13.339], [2.558, 5.821, 12.344], [3.077, 1.583, 9.734], [8.337, 10.475, 7.899], [10.288, 6.881, 9.211], [7.386, 8.302, 8.948], [1.798, 3.81, 9.361], [7.707, 9.213, 11.302], [5.408, 3.419, 7.503], [9.9, 5.67, 8.205], [3.712, 9.295, 11.69], [8.166, 1.505, 13.923], [10.489, 1.35, 7.487], [3.357, 1.663, 6.207], [2.055, 6.966, 11.318], [8.288, 2.269, 6.568], [3.673, 7.921, 15.689], [3.012, 9.328, 13.166], [5.19, 9.948, 11.751], [7.665, 7.808, 10.458], [9.252, 4.658, 5.717], [2.946, 2.609, 7.488], [0.332, 9.541, 6.056], [3.634, 7.688, 11.215], [2.288, 4.052, 7.817], [7.985, 3.82, 6.249], [8.599, 2.178, 9.203], [7.674, 2.696, 10.426], [4.647, 9.438, 7.288], [2.897, 0.063, 9.266], [0.233, 6.815, 6.034], [1.908, 10.267, 8.006], [6.268, 4.406, 8.492], [8.918, 1.454, 7.806], [4.84, 5.424, 5.885], [0.581, 1.469, 12.756], [10.433, 8.205, 8.283], [6.088, 8.38, 16.218], [6.434, 3.656, 9.888], [7.622, 9.087, 7.563], [9.148, 7.078, 10.365], [4.16, 0.255, 6.435], [5.475, 5.844, 8.459], [1.376, 8.998, 13.256], [4.175, 7.852, 7.041], [10.364, 5.351, 6.673], [8.543, 8.26, 6.51], [1.026, 4.237, 6.815], [4.904, 8.778, 15.075], [7.217, 2.821, 13.73], [4.233, 2.712, 5.291], [6.974, 1.336, 11.035], [5.255, 3.833, 5.906], [6.693, 5.524, 13.614], [7.01, 0.523, 22.235], [7.165, 2.35, 18.169], [7.013, 4.023, 22.245], [1.759, 0.521, 22.236], [0.589, 0.519, 18.664], [3.054, 9.264, 21.867], [1.071, 8.036, 11.986], [1.671, 5.922, 18.179], [9.78, 2.271, 20.476], [8.988, 7.178, 14.402], [3.261, 2.584, 16.816], [5.573, 7.901, 13.862], [9.451, 7.523, 22.288], [7.058, 5.77, 20.284], [7.232, 5.532, 18.175], [5.954, 3.984, 18.71], [7.055, 9.273, 20.278], [1.863, 9.269, 18.227], [8.765, 9.228, 16.506], [3.062, 7.656, 18.378], [5.948, 7.324, 18.619], [7.059, 2.28, 20.282], [8.277, 6.815, 17.052], [4.454, 6.87, 17.182], [1.807, 5.767, 20.284], [3.057, 2.267, 21.87], [7.011, 7.524, 22.237], [9.806, 0.451, 16.858], [6.076, 2.462, 16.401], [8.306, 9.27, 21.862], [4.527, 9.266, 20.476], [0.393, 0.521, 20.762], [8.307, 2.269, 21.866], [5.798, 0.588, 18.373], [8.307, 5.77, 21.869], [3.055, 5.765, 21.871], [0.392, 7.52, 20.763], [4.2, 7.517, 22.294], [6.088, 3.961, 14.954], [4.205, 4.016, 22.296], [0.987, 8.171, 14.544], [5.641, 7.518, 20.766], [0.767, 9.506, 16.604], [4.529, 5.768, 20.483], [2.354, 4.038, 13.445], [1.758, 7.517, 22.239], [0.396, 4.02, 20.766], [0.357, 4.452, 14.07], [4.527, 1.104, 16.793], [9.451, 0.518, 22.287], [9.778, 9.271, 20.47], [8.451, 3.894, 17.894], [4.199, 0.512, 22.289], [1.809, 2.277, 20.282], [10.933, 2.185, 16.639], [0.901, 4.036, 18.552], [4.289, 4.36, 14.094], [7.249, 6.837, 15.133], [5.646, 4.02, 20.77], [0.482, 6.003, 16.558], [1.798, 2.197, 18.072], [3.281, 5.328, 17.266], [4.532, 2.27, 20.482], [1.805, 9.268, 20.28], [9.455, 4.018, 22.29], [5.641, 0.518, 20.764], [4.707, 10.372, 15.238], [10.156, 7.774, 15.948], [1.762, 4.02, 22.244], [3.096, 0.338, 18.007], [9.779, 5.77, 20.48], [7.206, 9.228, 17.982], [10.043, 4.123, 16.189], [8.621, 1.345, 15.458], [8.152, 4.657, 15.315], [0.506, 7.636, 18.654], [0.548, 10.372, 13.039], [5.075, 6.284, 12.42], [8.833, 4.57, 13.169], [5.988, 5.556, 16.418], [8.382, 0.721, 18.223]]}, "notes_on_the_results": {"known_limit": "Where our DFT code holds a lanthanide's 4f shell in the core, it uses pslibrary's PAW files with an added f projector. That projector was set by agreement with VASP, so a repeat in VASP isn't wholly independent. "}, "run_times": ["melt and quench of 2 cells with the learned potential PET-MAD, 64 runs (154 atoms): 1,906 to 5,126 s each on 4 vCPUs (AMD EPYC, Intel Xeon).", "r²SCAN relaxation in our DFT code, 128 runs (154 atoms): 114 to 823 s each on 16 vCPUs (AMD EPYC, Intel Xeon).", "HSE06 single point in our DFT code, 4 runs (154 atoms): 477 to 564 s each on 16 vCPUs (AMD EPYC)."]}